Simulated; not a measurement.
{"formula": "Sc2Ti2Sb2N", "space_group": "I4/mmm", "property": "a calculation that gave no result", "of": {"calculation": "magnetocrystalline anisotropy", "settings": {"functional": "r2SCAN", "self-consistent": false}}, "method": {"name": "magnetocrystalline anisotropy, for the crystal as relaxed in r²SCAN", "program": "dft"}, "notes": ["The remaining notes are on the crystal's structure and ground state.", "r²SCAN can give a metal moments that are too large, or that the real one lacks, and can choose the wrong order."], "caution": "The crystal's structure or ground state is in some doubt; see the notes after the results.", "structure": {"cell": {"a": 4.175, "c": 14.727}, "sites": [["Sc", "4e", 0, 0, 0.1569], ["Ti", "4c", 0, 0.5, 0], ["Sb", "4e", 0, 0, 0.3578], ["N", "2a", 0, 0, 0]], "relaxed_in": "r²SCAN", "starting_structure": "a calculated one from the Alexandria database"}, "ground_state": {"method": "r²SCAN", "program": "dft", "energy_above_hull_meV_per_atom": 83, "magnetic_order": "antiferromagnetic"}, "notes_on_the_results": {"notes": ["The anisotropy is not settled, since the spins' response to spin–orbit coupling could not be solved.", "The remaining notes are on the crystal's structure and ground state.", "In its magnetic order, a distortion strains the crystal by up to 0.8% and shifts atoms by up to 0.02 Å, which is averaged out in the structure that is given."]}, "run_times": {"this_calculation": ["r²SCAN single point with force-theorem magnetic anisotropy, stopped by an error (14 atoms, 225 k-points, spin-polarised): 3.0 min on 16 vCPUs (AMD EPYC)."]}}